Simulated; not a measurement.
{"formula": "Ra4CaMn2MoO12", "space_group": "R3m", "property": "magnetic ground state among collinear orders", "method": {"name": "r²SCAN+U (U = 1.7 eV on Mn and 2.7 eV on Mo)", "program": "dft", "known_error": "On oxides and halides with a U in our tests, it told rightly whether a magnet has a net moment or is an antiferromagnet in 158 of 184, missed measured ordered moments by 0.3 μB on average, and gave an order to 10 of 11 that really have none."}, "notes": ["The moments are spins alone, and a site's is that within a sphere whose radius is about 0.4 of its atom's shortest bond.", "A label such as Mn1 counts that element's sites, in the structure's order.", "The values with spin–orbit coupling rest on a further run, with no atom moved and the spins started along c. All the others leave it out.", "Nearly all the compounds of Ra from which the hull is built are copies of like elements' compounds, so a missing competing phase is likelier than usual.", "In our tests on oxides, the gap in r²SCAN with a U missed measured ones by 0.5 eV on average, and was about as often too wide as too narrow."], "caution": "Some of these results are doubtful; see the notes after them.", "structure": {"cell": {"a": 5.963, "c": 29.217}, "sites": [["Ra", "3a", 0, 0, 0], ["Ra", "3a", 0, 0, 0.1457], ["Ra", "3a", 0, 0, 0.4071], ["Ra", "3a", 0, 0, 0.5724], ["Ca", "3a", 0, 0, 0.2828], ["Mn", "3a", 0, 0, 0.6892], ["Mn", "3a", 0, 0, 0.7759], ["Mo", "3a", 0, 0, 0.8679], ["O", "9b", 0.1435, 0.8565, 0.7367], ["O", "9b", 0.1555, 0.8445, 0.8977], ["O", "9b", 0.1827, 0.8173, 0.3223], ["O", "9b", 0.191, 0.809, 0.4862]], "relaxed_in": "r²SCAN+U (U = 1.7 eV on Mn and 2.7 eV on Mo)", "starting_structure": "a guess, made by putting other elements into another crystal's structure, with its cell estimated from like compounds, by learned potentials and a fit to DFT's volumes"}, "values": {"magnetic_order": "antiferromagnetic", "kind_of_order_is_decided_in_this_method": true, "net_moment_μB_per_formula_unit": 0.0, "site_moments_μB": {"Mn1": [2.5, -2.5], "Mn2": [2.55, -2.55]}, "with_spin_orbit": {"sizes_of_spin_moments_μB": {"Mn": 2.52}}, "without_it_on_the_same_k_points": {"sizes_of_spin_moments_μB": {"Mn": 2.53}}, "list_of_orders": [{"order": "spins opposed in all of the Mn1–Mn2 pairs at 2.55 Å, 2/3 of the Mn1–Mn1 pairs at 5.96 Å and 2/3 of the Mn1–Mn2 pairs at 7.97 Å", "energy_meV_per_magnetic_atom": -7.6}, {"order": "the ground state's order (spins opposed in all of the Mn1–Mn2 pairs at 2.55 Å, 2/3 of the Mn1–Mn1 pairs at 5.96 Å and 1/3 of the Mn1–Mn2 pairs at 7.97 Å)", "energy_meV_per_magnetic_atom": -7.6}, {"order": "spins opposed in all of the Mn1–Mn2 pairs at 2.55 Å, none of the Mn1–Mn1 pairs at 5.96 Å and all of the Mn1–Mn2 pairs at 7.97 Å", "energy_meV_per_magnetic_atom": -6.3}, {"order": "parallel spins", "energy_meV_per_magnetic_atom": 0}]}, "ground_state": {"method": "r²SCAN+U", "program": "dft", "energy_above_hull_meV_per_atom": 12}, "notes_on_the_results": {"notes": ["By their coarse meshes of k-points, the list's energies can be several meV off.", "Spins are opposed in all of the Mn1–Mn2 pairs at 2.53 Å.", "This is the lowest state found from nine collinear starts. The list's distances and energies, per Mn, are from rougher runs with fewer k-points, on the structure relaxed from parallel spins. With the two compared states relaxed and with the full k-points, this state lies 9.1 meV per Mn below parallel spins. The list leaves out further states, from −6.3 up."]}}